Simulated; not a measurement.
{"formula": "C10H16N2S4", "space_group": "P-1", "property": "band gap under pressure", "method": {"name": "r²SCAN+rVV10, from cells of slightly less and more volume with the shape and atoms relaxed, at 0 K", "program": "dft", "known_error": "In our tests of r²SCAN on nine mostly stiff crystals without moments, the gap's dE/d ln V was on average 1.0 eV from the measured one and its dE/dP 7 meV per GPa, though a soft crystal's error per GPa can be many times that."}, "notes": ["Its molecules, chains or layers are only weakly bound to one another, so the modulus, and any slope per GPa, is rough.", "The remaining notes are on the crystal's structure and ground state.", "In a crystal of molecules, the gap in r²SCAN+rVV10 was typically 35 to 45% narrower than by G₀W₀ in our tests."], "caution": "Some of these results are doubtful; see the notes after them.", "values": {"gap_slope_with_pressure_meV_per_GPa": -61.1, "gap_slope_with_log_volume_eV": 0.67, "least_direct_gap_slope_with_log_volume_eV": 0.66, "hydrostatic_bulk_modulus_GPa": 11.0}, "structure": {"cell": {"a": 8.007, "b": 9.266, "c": 10.286, "alpha": 113.63, "beta": 97.18, "gamma": 107.27}, "sites": [["C", "2i", 0.007, 0.3271, 0.2531], ["C", "2i", 0.0293, 0.0527, 0.2009], ["C", "2i", 0.1551, 0.6196, 0.7351], ["C", "2i", 0.1933, 0.7658, 0.31], ["C", "2i", 0.2733, 0.9228, 0.8341], ["C", "2i", 0.315, 0.7799, 0.8505], ["C", "2i", 0.3867, 0.6366, 0.167], ["C", "2i", 0.4108, 0.3421, 0.6283], ["C", "2i", 0.4494, 0.7278, 0.4313], ["C", "2i", 0.5045, 0.4569, 0.7935], ["H", "2i", 0.0685, 0.3468, 0.1692], ["H", "2i", 0.1149, 0.3896, 0.3564], ["H", "2i", 0.1365, 0.5084, 0.7531], ["H", "2i", 0.1732, 0.5876, 0.6246], ["H", "2i", 0.268, 0.5517, 0.0712], ["H", "2i", 0.3208, 0.9431, 0.745], ["H", "2i", 0.3277, 0.0425, 0.9366], ["H", "2i", 0.3148, 0.7946, 0.9614], ["H", "2i", 0.2869, 0.2375, 0.6098], ["H", "2i", 0.3733, 0.4107, 0.5724], ["H", "2i", 0.3657, 0.6542, 0.477], ["H", "2i", 0.4466, 0.7805, 0.8336], ["H", "2i", 0.4086, 0.4754, 0.8592], ["H", "2i", 0.4026, 0.4181, 0.1865], ["H", "2i", 0.471, 0.738, 0.1463], ["H", "2i", 0.4895, 0.1394, 0.4836], ["N", "2i", 0.0727, 0.8566, 0.7933], ["N", "2i", 0.3306, 0.713, 0.3012], ["S", "2i", 0.1058, 0.163, 0.8363], ["S", "2i", 0.0695, 0.7206, 0.1271], ["S", "2i", 0.1327, 0.8546, 0.4605], ["S", "2i", 0.2527, 0.1241, 0.2299]], "relaxed_in": "r²SCAN+rVV10", "starting_structure": "a measured one from the Crystallography Open Database"}, "ground_state": {"method": "r²SCAN+rVV10", "program": "dft", "energy_above_hull_meV_per_atom": 144, "band_gap_eV": 3.16, "magnetic_order": "none"}, "notes_on_the_results": {"notes": ["With 2% less and more volume (steps of 0.02 in ln V), and the shape and atoms relaxed, the pressure changes by +0.24 and −0.20 GPa, which is a bulk modulus of 11.0 GPa. Each 1% of volume changes a by 0.32%, b by 0.22% and c by 0.48%, and the angles too.", "The r²SCAN+rVV10 gap changes by −14 meV when squeezed and by +13 meV when stretched, so dE/d ln V is 0.67 eV and dE/dP is −61.1 meV per GPa.", "The least direct gap changes by −14 meV when squeezed and by +12 meV when stretched, so its dE/d ln V is 0.66 eV and its dE/dP is −59.8 meV per GPa.", "A slope of under 1 eV in the volume is within the method's error, so even its sign is unsure.", "The remaining notes are on the crystal's structure and ground state.", "Its volume ends 8% smaller than in the measured structure from which it began. The calculation leaves out thermal and zero-point expansion."]}, "run_times": {"this_property": ["r²SCAN+rVV10 relaxation in a fixed cell, 11 runs (64 atoms, 72 k-points): from 38 s (1 step) to 3.2 min (10 steps) on 16 vCPUs (Intel Xeon), summing to 21 min.", "r²SCAN+rVV10 single point with band energies, 3 runs (64 atoms, 3×3×3 k-mesh): from 37 s to 50 s (both of those: bands at 66 k-points) on 16 vCPUs (Intel Xeon), summing to 2.2 min.", "Together these used 6.3 vCPU-hours."]}}